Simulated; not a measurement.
{"formula": "C14H14N2O4S", "space_group": "P-1", "property": "relaxed structure and formation energy", "method": {"name": "r²SCAN+rVV10", "program": "dft", "known_error": "On molecular and organic crystals with hydrogen in our tests, none with a Hubbard U, it put 14 formation energies 0.1 eV per atom below their measured enthalpies, and made volumes 5% too small, on average. Its competing phases and elements may have used any of our builds. Put on one zero, their energies agreed within 0.13 meV per atom in nine of ten, but about one magnetic run in fifty ended in another state."}, "notes": ["DFT took every step of the relaxation. No distortion of lower symmetry was looked for, except any that an order of spins or orbitals brings, so the crystal may be unstable against one.", "The hull is built from a list of measured and predicted phases of these elements, in the same method. Most of those were relaxed by a learned potential and then loosely by DFT, which in a few left the potential's cell as it was.", "The formation energy leaves out zero-point energy, which matters with so much hydrogen, and in our tests those of compounds rich in N–H bonds lay 0.06 to 0.19 eV per atom below their measured enthalpies.", "The cohesive energy is relative to free atoms, and not to free molecules.", "An organic compound can lie far above the hull and still keep, since its bonds change only over high barriers.", "The groups are judged by their atoms' distances, and leave out bonds to metals.", "A label such as C1 counts that element's sites, in the structure's order.", "The formation energy is relative to graphite, H₂ molecules, O₂ molecules, N₂ molecules and orthorhombic S₈.", "Our list of phases has no other structure of this formula, so none was compared.", "In a crystal of molecules, the gap in r²SCAN+rVV10 was typically 35 to 45% narrower than by G₀W₀ in our tests."], "structure": {"cell": {"a": 6.946, "b": 9.029, "c": 11.272, "alpha": 94.58, "beta": 97.67, "gamma": 105.73}, "sites": [["C", "2i", 0.0422, 0.0988, 0.3266], ["C", "2i", 0.1055, 0.7944, 0.5163], ["C", "2i", 0.0674, 0.3325, 0.5097], ["C", "2i", 0.1156, 0.9107, 0.6086], ["C", "2i", 0.2128, 0.2273, 0.3538], ["C", "2i", 0.2089, 0.5505, 0.9337], ["C", "2i", 0.232, 0.413, 0.9741], ["C", "2i", 0.2262, 0.3448, 0.445], ["C", "2i", 0.2746, 0.8073, 0.445], ["C", "2i", 0.2345, 0.8336, 0.9687], ["C", "2i", 0.2587, 0.686, 0.0116], ["C", "2i", 0.3079, 0.4072, 0.0963], ["C", "2i", 0.3337, 0.6807, 0.1326], ["C", "2i", 0.3575, 0.5459, 0.1742], ["H", "2i", -0.032, 0.9929, 0.744], ["H", "2i", 0.0794, 0.4231, 0.5816], ["H", "2i", 0.1997, 0.9059, 1.0404], ["H", "2i", 0.1512, 0.5477, 0.8392], ["H", "2i", 0.1147, 0.8114, 0.8907], ["H", "2i", 0.2584, 0.8784, 0.3723], ["H", "2i", 0.2489, 1.0101, 0.6303], ["H", "2i", 0.2903, 0.1789, 0.0693], ["H", "2i", 0.2736, 0.6934, 0.4041], ["H", "2i", 0.3587, 0.4442, 0.4658], ["H", "2i", 0.3747, 0.786, 0.1954], ["H", "2i", 0.4214, 0.8622, 0.5012], ["H", "2i", 0.3729, 0.9012, 0.9402], ["H", "2i", 0.4199, 0.5473, 0.2676], ["O", "2i", 0.0955, 0.2885, 0.7832], ["O", "2i", 0.2002, 0.1543, 0.9142], ["O", "2i", 0.4339, 0.083, 0.2493], ["O", "2i", 0.4173, 0.6363, 0.673], ["N", "2i", 0.1726, 0.2785, 0.8854], ["N", "2i", 0.3309, 0.2712, 0.135], ["S", "2i", 0.4122, 0.2362, 0.2721]], "relaxed_in": "r²SCAN+rVV10", "before_relaxation": {"source": "a measured one from the Crystallography Open Database", "space_group": "P-1", "cell": {"a": 7.277, "b": 9.129, "c": 11.685, "alpha": 92.67, "beta": 97.22, "gamma": 107.79}, "sites": [["C", "2i", 0.0214, 0.1084, 0.3299], ["C", "2i", 0.0866, 0.7791, 0.5116], ["C", "2i", 0.0935, 0.3323, 0.5095], ["C", "2i", 0.1192, 0.8909, 0.6027], ["C", "2i", 0.2016, 0.2235, 0.3515], ["C", "2i", 0.2223, 0.5397, 0.935], ["C", "2i", 0.2315, 0.4021, 0.9771], ["C", "2i", 0.2359, 0.3343, 0.4422], ["C", "2i", 0.2412, 0.7791, 0.4374], ["C", "2i", 0.2581, 0.8216, 0.9618], ["C", "2i", 0.2682, 0.6725, 0.007], ["C", "2i", 0.2891, 0.3916, 0.0946], ["C", "2i", 0.3251, 0.663, 0.1238], ["C", "2i", 0.3352, 0.528, 0.1668], ["H", "2i", 0.0034, 0.9686, 0.7302], ["H", "2i", 0.1195, 0.408, 0.5707], ["H", "2i", 0.183, 0.858, 0.994], ["H", "2i", 0.1841, 0.5418, 0.8563], ["H", "2i", 0.185, 0.806, 0.885], ["H", "2i", 0.1992, 0.7984, 0.36], ["H", "2i", 0.2397, 0.9675, 0.6185], ["H", "2i", 0.2596, 0.175, 0.0865], ["H", "2i", 0.2628, 0.6805, 0.4362], ["H", "2i", 0.3562, 0.4111, 0.4582], ["H", "2i", 0.3576, 0.7514, 0.1747], ["H", "2i", 0.3603, 0.8584, 0.4687], ["H", "2i", 0.371, 0.881, 0.959], ["H", "2i", 0.3736, 0.5273, 0.2457], ["O", "2i", 0.1391, 0.2866, 0.7918], ["O", "2i", 0.1726, 0.1415, 0.9233], ["O", "2i", 0.3908, 0.0678, 0.251], ["O", "2i", 0.4454, 0.6536, 0.6883], ["N", "2i", 0.1782, 0.2682, 0.8924], ["N", "2i", 0.3009, 0.2544, 0.1363], ["S", "2i", 0.3822, 0.2217, 0.2669]]}}, "values": {"formation_energy_eV_per_atom": -0.156, "energy_above_hull_meV_per_atom": 306, "cohesive_energy_eV_per_atom": 4.86, "band_gap_eV": 2.03, "gap_is_direct": false, "least_direct_gap_eV": 2.05, "density_g_per_cm3": 1.52, "volume_Å3_per_atom": 9.56, "magnetic_order": "none", "covalent_groups_of_non_metals_per_formula_unit": {"C14H14N2O4S": 1}, "dimensions_of_bonding": 0, "is_polar": false, "nearest_neighbours_Å": {"H–N": 1.02, "C–H": 1.08, "O–N": 1.23, "C–C": 1.38, "C–N": 1.38, "O–S": 1.44}, "neighbours": {"C1, C3, C4, C6, C8, C13 and C14": "1 H at 1.08 to 1.09 Å and 2 C at 1.38 to 1.40 Å (C–C–C 119 to 122°)", "C2 and C11": "3 C at 1.38 to 1.50 Å", "C5": "2 C at 1.39 Å (121° apart) and 1 S at 1.75 Å", "C7 and C12": "2 C at 1.40 to 1.42 Å and 1 N at 1.38 to 1.44 Å", "C9 and C10": "3 H at 1.09 Å and 1 C at 1.49 to 1.50 Å", "H1, H2, H3, H4, H5, H6, H7, H9, H10, H11, H12, H13 and H14": "1 C at 1.08 to 1.09 Å", "H8": "1 N at 1.02 Å, facing 1 O at 1.75 Å (N–H···O 134°)", "O1 and O2": "1 N at 1.23 to 1.25 Å", "O3 and O4": "1 S at 1.44 Å", "N1": "2 O at 1.23 and 1.25 Å (121° apart) and 1 C at 1.44 Å", "N2": "1 H at 1.02 Å, 1 C at 1.38 Å and 1 S at 1.66 Å (C–N–S 129°)", "S": "2 O at 1.44 Å (121° apart), 1 N at 1.66 Å and 1 C at 1.75 Å"}, "lowest_mixture_of_other_formulas": [{"formula": "C", "share_of_atoms": 0.391}, {"formula": "H2O", "space_group": "R-3", "share_of_atoms": 0.229, "formation_energy_eV_per_atom": -1.067, "structure_is_from": "the Materials Project"}, {"formula": "(NH4)2S", "space_group": "Fm-3m", "share_of_atoms": 0.183, "formation_energy_eV_per_atom": -0.377, "structure_is_from": "OQMD"}, {"formula": "(NH4)2CO3·H2O", "space_group": "Pnma", "share_of_atoms": 0.162, "formation_energy_eV_per_atom": -0.855, "structure_is_from": "OQMD"}, {"formula": "(NH4)2S5", "space_group": "P2_1/c", "share_of_atoms": 0.036, "formation_energy_eV_per_atom": -0.3, "structure_is_from": "the Materials Project"}], "energy_above_that_mixture_meV_per_atom": 306}, "measured": ["The calculation began from the structure of COD 7115499 (Chem.Commun., 2014, doi:10.1039/C4cc03784G)."], "notes_on_the_results": {"notes": ["Its volume ends 8% smaller than in the measured structure from which it began. The calculation leaves out thermal and zero-point expansion.", "The strongest bonds, judged by their lengths, form separate C₁₄H₁₄O₄N₂S groups, and the shortest contact between those is H–H at 1.97 Å. Between atoms other than H it is C–O at 3.07 Å.", "No moments survive from a start with parallel spins.", "The band gap is indirect, from the zone-boundary point k = (0.5, 0, −0.5) to the zone-boundary point k = (0, 0.5, −0.5). The least direct gap lies at the zone-boundary point k = (0.5, 0, −0.5). Here k is in the reciprocal axes of the conventional cell."]}, "run_times": {"relaxation_and_ground_state": ["The learned potential PET-MAD, first guess at the structure, which DFT may not use (70 atoms): 71 s on 4 vCPUs (AMD EPYC).", "r²SCAN+rVV10 single point, 2 runs (70 atoms, 18 k-points, spin-polarised): 18 to 25 s each on 16 vCPUs.", "r²SCAN+rVV10 relaxation, 6 runs (70 atoms): from 12 s (18 k-points, 2 steps) to 47 s (18 k-points, 19 steps) on 16 vCPUs (AMD EPYC), summing to 3.3 min.", "r²SCAN+rVV10 single point with band energies, 2 runs (70 atoms, 18 k-points): 16 s (bands at 29 k-points) and 40 s (bands at 96 k-points) on 16 vCPUs (AMD EPYC).", "Together these used 84 vCPU-minutes."]}}